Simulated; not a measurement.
{"formula": "Bi4Se3", "space_group": "R-3m", "property": "vacancy", "of": {"defect": "Bi vacancy", "charge": 0}, "method": {"name": "r²SCAN+rVV10 supercell, relaxed in a fixed cell", "program": "dft", "known_error": "In 25 pure metals the vacancy's energy was 0.3 eV from the measured one on average and up to 1.1 eV off; no alloy or metallic compound was checked, and of magnetic compounds only two oxides, whose O vacancies were 0.3 and 0.9 eV too high."}, "notes": ["An element's sites are numbered in the order in which the structure lists them.", "The values leave out spin–orbit coupling."], "caution": "The crystal's structure or ground state is in some doubt; see the notes after the results.", "structure": {"cell": {"a": 4.269, "c": 40.779}, "sites": [["Bi", "6c", 0, 0, 0.1456], ["Bi", "6c", 0, 0, 0.2879], ["Se", "3a", 0, 0, 0], ["Se", "6c", 0, 0, 0.4156]], "relaxed_in": "r²SCAN+rVV10", "starting_structure": "a measured one from the Crystallography Open Database"}, "values": {"formation_energy_with_its_atom_put_in_its_element_eV": null, "element_as": null, "change_of_net_moment_muB": null}, "ground_state": {"method": "r²SCAN+rVV10", "program": "dft", "energy_above_hull_meV_per_atom": 5, "magnetic_order": "none"}, "notes_on_the_results": {"notes": ["Its energy isn't settled. The electrons or holes that it frees crowd the bands of so small a supercell, which can make its energy far too high. In a supercell of 49 atoms that repeats every 11.3 Å, the calculation gave 0.91 eV for the vacancy on Bi2, against rhombohedral Bi (space group R-3m). A lone vacancy's energy in this crystal may be very different, so nothing here counts as a value. A learned potential (PET-OMat) gave DFT its first guess.", "The remaining notes are on the crystal's structure and ground state.", "The ground state's bands, in r²SCAN+rVV10, touch or overlap only slightly, and that functional can close a real gap."]}, "run_times": {"this_property": ["The learned potential PET-OMat, relaxations of a supercell with a vacancy (48 atoms, 2 defect positions): 24 s on 16 vCPUs (Intel Xeon).", "r²SCAN+rVV10 relaxation in a fixed cell, 4 runs (18 k-points): from 1.8 min (49 atoms, 5 steps) to 2.2 min (48 atoms, 9 steps) on 16 vCPUs (AMD EPYC), summing to 7.9 min.", "r²SCAN+rVV10 single point, 4 runs: from 36 s (7 atoms, 700 k-points) to 3.8 min (48 atoms, 100 k-points) on 16 vCPUs (AMD EPYC), summing to 6.1 min.", "r²SCAN+rVV10 single point (7 atoms, 126 k-points): 24 s on 4 vCPUs (AMD EPYC).", "Together these used 3.9 vCPU-hours.", "Its runs, timed or not, include those on the perfect crystal, but not any shared ones behind its element's energy."]}}